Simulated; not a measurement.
{"formula": "La2GeAt2", "space_group": "R-3m", "property": "spin–orbit splittings at the band edges", "method": {"name": "r²SCAN with spin–orbit coupling", "program": "dft", "known_error": "In our tests on 11 semiconductors with no atom heavier than tellurium, r²SCAN's split-off energies were typically 5% under the measured ones (in Carrier and Wei, arXiv:cond-mat/0403409), while its gaps are usually too narrow, and its spin splittings have had only one test against measurement (Sakano et al., arXiv:1205.3005)."}, "notes": ["The bands, and so the gap, were made self-consistent with spin–orbit coupling, with no atom moved.", "The crystal has an inversion, which with time reversal keeps every level twofold, so no band's spins are split.", "Coordinates of k are in the reciprocal axes of the conventional cell.", "The remaining notes are on the crystal's structure and ground state.", "Nearly all the compounds of At from which the hull is built are copies of like elements' compounds, so a missing competing phase is likelier than usual.", "Spin–orbit coupling, left out unless a result names it, is strong in At. In our r²SCAN tests it raised four astatides' formation energies by 0.2 eV per At atom, lowered KAtF₄'s by as much, and narrowed the astatides' gaps by up to 0.9 eV.", "The ground state's two gaps alone don't show whether spin–orbit coupling has inverted the bands.", "With spin–orbit coupling a gap in r²SCAN+rVV10 is usually too narrow, unless the bands are inverted, so it needn't be nearer the real one than the gap without."], "caution": "Some of these results are doubtful; see the notes after them.", "structure": {"cell": {"a": 4.492, "c": 33.33}, "sites": [["La", "6c", 0, 0, 0.3834], ["Ge", "3a", 0, 0, 0], ["At", "6c", 0, 0, 0.2177]], "relaxed_in": "r²SCAN+rVV10", "starting_structure": "a guess, made by putting other elements into another crystal's structure, with its cell estimated from like compounds, by learned potentials and a fit to DFT's volumes"}, "values": {"r²SCAN_gap_without_the_coupling_eV": 0.59, "r²SCAN_gap_with_the_coupling_eV": 0.35, "valence_top_at": "Γ", "conduction_bottom_at": "zone-boundary point k = (0.5, 0, 0.5)", "valence_spin_splitting_meV": 0, "valence_spin_splitting_coefficient_α_eV_Å": 0, "conduction_spin_splitting_meV": 0, "conduction_spin_splitting_coefficient_α_eV_Å": 0}, "ground_state": {"method": "r²SCAN+rVV10", "program": "dft", "energy_above_hull_meV_per_atom": 0, "magnetic_order": "none"}, "notes_on_the_results": {"notes": ["In so narrow a gap the coupling may have inverted the bands, which this calculation doesn't check.", "Without the coupling, neither edge is a threefold level that lies clear of the other bands, so no split-off energy is given.", "The remaining notes are on the crystal's structure and ground state.", "At its size, the gap in r²SCAN+rVV10 is typically 20 to 40% too narrow, by our tests, and can be under half the real one."]}, "run_times": {"this_property": ["r²SCAN single point, 2 runs (5 atoms): 9 s (50 k-points) and 17 s (242 k-points) on 4 vCPUs (Intel Xeon).", "r²SCAN single point with band energies, 2 runs (5 atoms, 121 k-points): 16 s (bands at 95 k-points) and 21 s (bands at 35 k-points) on 4 vCPUs (Intel Xeon).", "r²SCAN+SOC single point with band energies (5 atoms, 100 k-points, with a search for the band edges over many further k-points): 95 s on 16 vCPUs (Intel Xeon).", "Together these used 30 vCPU-minutes."]}}